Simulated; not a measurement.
{"formula": "InAlN2", "space_group": "Pmc2_1", "property": "point defect", "of": {"defect": "N vacancy", "site": ["N", "2a", 0, 0.1893, 0.5937]}, "method": {"name": "HSE06 supercell at one k-point, with the atoms held where r²SCAN left them after a search in PBEsol, and corrected for its size", "program": "VASP 6.6.1, with our DFT code for the band gap and the permittivities, and pydefect 0.10.1 for the correction", "known_error": "Seven anion vacancies' levels were 0.5 eV from measured ones on average."}, "notes": ["The remaining notes are on the crystal's structure and ground state.", "The gap in r²SCAN is typically 20 to 30% too narrow, by our tests."], "caution": "Some of these results are doubtful; see the notes after them.", "values": {"host_band_gap_eV": 2.5, "stable_charges": [3, 1, 0], "further_charges_may_be_stable": true, "transition_levels": [{"charges": "+3/+1", "above_valence_band_eV": 0.37, "below_conduction_band_eV": 2.14}, {"charges": "+1/0", "above_valence_band_eV": 2.48, "below_conduction_band_eV": 0.03, "kind": "shallow donor"}]}, "structure": {"cell": {"a": 3.294, "b": 5.771, "c": 5.372}, "sites": [["In", "2a", 0, 0.176, 0], ["Al", "2b", 0.5, 0.3394, 0.4984], ["N", "2a", 0, 0.1893, 0.5937], ["N", "2b", 0.5, 0.3659, 0.1484]], "relaxed_in": "r²SCAN", "starting_structure": "an ordered model of a disordered alloy, made by putting other elements into a structure from the Materials Project or the Crystallography Open Database and relaxing it with the learned potential PET-OMat"}, "ground_state": {"method": "r²SCAN", "program": "our DFT code", "energy_above_hull_meV_per_atom": 39, "magnetic_order": "none"}, "notes_on_the_results": {"notes": ["Charges from +3 to −1 were calculated, in a supercell of 64 atoms whose images lie 10.3 Å apart. There, at one mean-value k-point, away from Γ, VASP relaxed 14 defect structures with PBEsol, and then, with r²SCAN, the best at each charge that the defect held. A relaxation stops, often at its first step in the second functional, once it is predicted to gain under 4 meV more in the first or 8 meV in the second, and that gain is counted. One that runs out of steps may have up to 50 meV left. The size correction (after Kumagai and Oba) uses a static permittivity of 9.6 to 11.0 by axis. Of two sites it is on the one that is lowest at a charge of +3, by 0.01 eV in PBEsol. Its other charges were started only there, and on another site its levels may differ.", "VASP then ran HSE06 on four of the defect's structures and on the perfect cell, with the atoms held. Those are the states that were stable in r²SCAN or might become so, and the hybrid hasn't tested any other charge. The valence-band top is the perfect cell's highest level, moved by r²SCAN's step from its k-point to the true top, and the gap of 2.5 eV is HSE06's by our DFT code.", "As the Fermi level rises through the gap, the defect's charge seems to go from +3 to +1, then 0. (+3/+1) lies 0.37 eV above the valence-band top and 2.14 eV below the conduction-band bottom. It takes more than one electron at once, but there the charge +2 lies 0.03 eV higher, so near that a negative U isn't shown. (+1/0) is shallow: no deeper state of its electron was found, and a hydrogen-like model with a calculated band mass of 0.21 free-electron masses binds it by roughly 0.028 eV. No negative state was found to be stable in the gap.", "Counting from the valence-band top, the study from r²SCAN's energies, in the same gap, has (+3/+2) at 0.35 eV; (+2/+1) at 0.37 eV; (+1/0) shallow, about 0.028 eV from the conduction-band bottom by a hydrogen-like model.", "At a charge of +3, its 2 nearest Al (at first 1.93 Å away) move about 0.5 Å outwards, and its 2 nearest In (at first 2.18 Å away) move about 0.4 Å outwards. At a charge of +1, its 2 nearest Al (at first 1.93 Å away) move about 0.3 Å outwards, and its 2 nearest In (at first 2.18 Å away) move about 0.15 Å inwards.", "No search was made for a distortion that traps its electron on the host's atoms, and one so light is taken to stay free.", "The study in r²SCAN has these doubts, which the hybrid hasn't tested. A separate search, for the crystal's doping limits, found this defect lower, with a formation energy at the valence-band top of 0.27 eV at a charge of +1, though perhaps on another site. So a stable charge or a level may be missing or wrong here.", "A shallow level's depth isn't the hybrid's own, since the model takes its mass and permittivity from the study in r²SCAN. HSE06 often makes so wide a gap too narrow, by a few tenths of an eV or, in the widest, by over 2 eV, so levels may lie further from one edge or both than is given, and one just inside the true gap may be missed.", "The remaining notes are on the crystal's structure and ground state.", "Another structure of this formula, one from the Materials Project in space group Pna2_1, lies 26 meV per atom below the crystal."]}, "run_times": {"this_property": ["Our DFT code, r²SCAN single point (8 atoms, 90 k-points): 6 s on 4 vCPUs (AMD EPYC).", "Our DFT code, HSE06 single point with band energies (8 atoms, 108 k-points, bands at 2 k-points): 31 s on 16 vCPUs (AMD EPYC).", "Our DFT code, r²SCAN single point with band energies (8 atoms, 250 k-points, bands at 4 k-points): 8 s on 4 vCPUs (AMD EPYC).", "Our DFT code, r²SCAN DFPT Γ-point phonons, permittivity and Born charges with their ground state (8 atoms, 144 k-points, further k-points of its own for the field's response): 22 s on 16 vCPUs (AMD EPYC).", "pydefect, finite-size charge corrections, 19 runs: 2 to 3 s each on 4 vCPUs, summing to 40 s.", "Its runs, timed or not, include those on the perfect crystal, and the semilocal search for the defect's structures."]}}